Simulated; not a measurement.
{"formula": "Co2MnTe3", "space_group": "P2_1/m", "property": "Bader charges", "method": {"name": "r²SCAN+rVV10, with Bader's analysis of the density", "program": "our DFT code", "known_error": "In our tests on over 100 crystals, our DFT code's and VASP's mean charges of an element differed by 0.01 e in the median, and by about 0.3 e at most, in perchlorates, where our DFT code's match a calculation with all the electrons."}, "notes": ["Sites are numbered by element in the order of the structure's list, and are given only where an element's atoms differ by 0.05 e or more.", "A Bader charge is not an oxidation state: in a salt it's usually smaller, and in an alloy it also counts how the atoms share the space.", "Our own script averages the atoms' charges, and gives any maximum of the density on a bond between two like atoms of a non-metal or metalloid to those atoms.", "Electrons between the atoms, as in an electride, count as an atom's unless the density has a maximum there.", "The values leave out spin–orbit coupling.", "The remaining notes are on the crystal's structure and ground state.", "r²SCAN+rVV10 can give a metal moments that are too large, or that the real one lacks, and can choose the wrong order.", "r²SCAN puts the magnetic metals Cr, Fe and Co too low in energy beside many of their compounds, so this crystal's energy above the hull may be too high."], "structure": {"cell": {"a": 7.358, "b": 3.834, "c": 10.08, "beta": 106.17}, "sites": [["Co", "2e", 0.0355, 0.25, 0.4291], ["Co", "2e", 0.59, 0.25, 0.0853], ["Mn", "2e", 0.2036, 0.25, 0.7028], ["Te", "2e", 0.575, 0.25, 0.8325], ["Te", "2e", 0.732, 0.25, 0.5062], ["Te", "2e", 0.9495, 0.25, 0.1682]], "relaxed_in": "r²SCAN+rVV10", "starting_structure": "a calculated one from the Alexandria database"}, "values": {"mean_charges_e": {"Co": 0.11, "Mn": 0.84, "Te": -0.36}, "charges_of_unlike_sites_e": {"Co1": 0.01, "Co2": 0.22, "Te1": -0.33, "Te2": -0.31, "Te3": -0.43}, "mean_basin_volumes_Å3": {"Co": 13.0, "Mn": 12.3, "Te": 32.8}}, "ground_state": {"method": "r²SCAN+rVV10", "program": "our DFT code", "energy_above_hull_meV_per_atom": 115, "magnetic_order": "antiferromagnetic"}, "run_times": {"this_property": ["Our DFT code, r²SCAN+rVV10 single point with Bader charges (24 atoms, 168 k-points, spin-polarised): 2.4 min on 16 vCPUs (AMD EPYC)."]}}